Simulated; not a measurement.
{"formula": "Ba2ScInS5", "space_group": "Cmc2_1", "property": "band gap under pressure", "method": {"name": "r²SCAN+rVV10, from cells of slightly less and more volume with the shape and atoms relaxed, at 0 K", "program": "dft", "known_error": "In our tests of r²SCAN on nine mostly stiff crystals without moments, the gap's dE/d ln V was on average 1.0 eV from the measured one and its dE/dP 7 meV per GPa, though a soft crystal's error per GPa can be many times that."}, "notes": ["The remaining notes are on the crystal's structure and ground state.", "The gap in r²SCAN+rVV10 is typically 20 to 30% too narrow, by our tests."], "structure": {"cell": {"a": 4.031, "b": 17.85, "c": 12.78}, "sites": [["Ba", "4a", 0, 0.1171, 0], ["Ba", "4a", 0, 0.1361, 0.3744], ["Sc", "4a", 0, 0.2141, 0.6648], ["In", "4a", 0, 0.4469, 0.2399], ["S", "4a", 0, 0.0554, 0.6285], ["S", "4a", 0, 0.2893, 0.0367], ["S", "4a", 0, 0.3112, 0.3048], ["S", "4a", 0, 0.3511, 0.6832], ["S", "4a", 0, 0.4955, 0.9094]], "relaxed_in": "r²SCAN+rVV10", "starting_structure": "a calculated one from the Alexandria database"}, "values": {"gap_slope_with_pressure_meV_per_GPa": -51.5, "gap_slope_with_log_volume_eV": 2.42, "least_direct_gap_slope_with_log_volume_eV": 1.07, "hydrostatic_bulk_modulus_GPa": 47.0}, "ground_state": {"method": "r²SCAN+rVV10", "program": "dft", "energy_above_hull_meV_per_atom": 14, "band_gap_eV": 2.17, "magnetic_order": "none"}, "notes_on_the_results": {"notes": ["With 2% less and more volume (steps of 0.02 in ln V), and the shape and atoms relaxed, the pressure changes by +0.98 and −0.90 GPa, which is a bulk modulus of 47.0 GPa. Each 1% of volume changes a by 0.23%, b by 0.47% and c by 0.30%.", "The r²SCAN+rVV10 gap changes by −50 meV when squeezed and by +47 meV when stretched, so dE/d ln V is 2.42 eV and dE/dP is −51.5 meV per GPa.", "The least direct gap changes by −24 meV when squeezed and by +19 meV when stretched, so its dE/d ln V is 1.07 eV and its dE/dP is −22.8 meV per GPa."]}, "run_times": {"this_property": ["r²SCAN+rVV10 relaxation in a fixed cell, 6 runs (18 atoms, 120 k-points): from 21 s (1 step) to 72 s (7 steps) on 16 vCPUs (AMD EPYC), summing to 4.8 min.", "r²SCAN+rVV10 single point with band energies, 3 runs (18 atoms, bands at 55 k-points): from 19 s (20 k-points) to 27 s (24 k-points) on 16 vCPUs (AMD EPYC), summing to 71 s.", "Together these used 96 vCPU-minutes."]}}